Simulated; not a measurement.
{"formula": "FeAl5", "space_group": "I4/mcm", "property": "Bader charges", "method": {"name": "r²SCAN, with Bader's analysis of an all-electron density by linearised augmented plane waves (LAPW), on the structure that was relaxed by PAW", "program": "The DFT code, after a first analysis in the DFT code", "known_error": "LAPW is used since a transition metal here has several Al neighbours, and the boundary between them is sensitive to the density near Al. We give no figure for LAPW's own error, and these values are for one functional, one volume and one k-mesh, and for its default basis. The DFT code warns that the density near some atoms is so flat that even a small error or strain could create a maximum there, and change an atom's charge by over 1 e."}, "notes": ["Sites are numbered by element in the order of the structure's list, and are given only where an element's atoms differ by 0.05 e or more.", "A Bader charge is not an oxidation state: in a salt it's usually smaller, and in an alloy it also counts how the atoms share the space.", "Our own script averages the atoms' charges, and gives any maximum of the density on a bond between two like atoms of a non-metal or metalloid to those atoms.", "Electrons between the atoms, as in an electride, count as an atom's unless the density has a maximum there.", "The remaining notes are on the crystal's structure and ground state.", "r²SCAN puts the magnetic metals Cr, Fe and Co too low in energy beside many of their compounds, so one that has been made can seem unstable, most of all where that element is among its competing phases.", "r²SCAN can give a metal moments that are too large, or that the real one lacks, and can choose the wrong order."], "structure": {"cell": {"a": 6.279, "c": 9.54}, "sites": [["Fe", "4a", 0, 0, 0.25], ["Al", "4c", 0, 0, 0], ["Al", "16l", 0.1557, 0.6557, 0.148]], "relaxed_in": "r²SCAN", "starting_structure": "a calculated one from the Alexandria database"}, "values": {"mean_charges_e": {"Fe": -4.56, "Al": 0.91}, "charges_of_unlike_sites_e": {"Al1": 1.34, "Al2": 0.81}, "mean_basin_volumes_Å3": {"Fe": 31.8, "Al": 12.4}}, "ground_state": {"method": "r²SCAN", "program": "dft", "energy_above_hull_meV_per_atom": 53, "magnetic_order": "antiferromagnetic"}, "notes_on_the_results": {"notes": ["No other run in this record confirms LAPW's figures.", "The LAPW run was spin-polarised, and its cell of 24 atoms ended with an absolute magnetisation of 7.11 μB, for the first analysis's 7.01."]}, "run_times": {"this_property": ["r²SCAN single point with Bader charges (24 atoms, 256 k-points, spin-polarised): 59 s on 16 vCPUs (AMD EPYC).", "r²SCAN all-electron LAPW single point with Bader charges (24 atoms, 256 k-points, spin-polarised): 65 s on 16 vCPUs (Intel Xeon).", "Together these used 33 vCPU-minutes."]}}